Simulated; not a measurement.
{"formula": "Ag2ZnGeS4", "space_group": "I-4", "property": "band gap", "method": {"name": "HSE06, without phonons or spin–orbit coupling, but for the values that name the coupling", "program": "dft", "known_error": "In our tests on 80 compounds of Cu or Ag, HSE06 missed the measured gap by 0.35 eV on average, and was usually too narrow."}, "values": {"band_gap_eV": 2.16, "gap_type": "direct", "valence_top_at": "Γ", "conduction_bottom_at": "Γ", "least_direct_gap_eV": 2.16, "band_gap_with_spin_orbit_eV": 2.15}, "measured": ["Measured on Ag2ZnGeS4 (tetragonal, I-42m): band gap 2.5 eV.", "Measured on Ag2ZnGeS4 (phase not stated): band gap 2.5 eV (powder)."], "structure": {"cell": {"a": 5.744, "c": 10.411}, "sites": [["Ag", "2a", 0, 0, 0], ["Ag", "2c", 0, 0.5, 0.25], ["Zn", "2b", 0, 0, 0.5], ["Ge", "2d", 0, 0.5, 0.75], ["S", "8g", 0.2101, 0.2598, 0.6275]], "relaxed_in": "r²SCAN", "starting_structure": "a calculated one from the Materials Project"}, "ground_state": {"method": "r²SCAN", "program": "dft", "energy_above_hull_meV_per_atom": 0, "band_gap_eV": 1.46, "magnetic_order": "none"}, "notes_on_the_results": {"notes": ["The gap with spin–orbit coupling is HSE06's, less the 0.01 eV that the coupling takes from the gap in r²SCAN on this structure."]}, "run_times": {"this_property": ["HSE06 single point with band energies (8 atoms, 5×5×5 k-mesh, bands at 2 k-points): 98 s on 16 vCPUs (AMD EPYC).", "r²SCAN+SOC single point with band energies (8 atoms, 4×4×4 k-mesh, with a search for the band edges): 1.8 min on 16 vCPUs (Intel Xeon).", "Together these used 54 vCPU-minutes.", "Of these, the runs added for a study of the band edges with spin–orbit coupling used 28 vCPU-minutes."]}}